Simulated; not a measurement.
{"formula": "Rb2Y2PaS6", "space_group": "C2/m", "property": "Bader charges", "method": {"name": "r²SCAN+rVV10, with Bader's analysis of the density", "program": "our DFT code", "known_error": "In our tests on over 100 crystals, our DFT code's and VASP's mean charges of an element differed by 0.01 e in the median, and by about 0.3 e at most, in perchlorates, where our DFT code's match a calculation with all the electrons."}, "notes": ["A Bader charge is not an oxidation state: in a salt it's usually smaller, and in an alloy it also counts how the atoms share the space.", "Our own script averages the atoms' charges, and gives any maximum of the density on a bond between two like atoms of a non-metal or metalloid to those atoms.", "The values leave out spin–orbit coupling.", "The remaining notes are on the crystal's structure and ground state.", "Few compounds of Pa have been made, so a missing competing phase is likelier than usual.", "A partly filled 5f shell has several states in r²SCAN, and a calculation can end in one that is up to 0.1 eV per atom above the lowest, with another gap and another ranking of the magnetic orders.", "r²SCAN puts the filled 5f levels of protactinium too high and the empty ones too low, so the real gap may be much wider than r²SCAN's.", "With spin–orbit coupling a gap in r²SCAN+rVV10 is usually too narrow, so it needn't be nearer the real one than the gap without.", "r²SCAN+rVV10 can choose the wrong magnetic order, or give one to a crystal that really has none."], "caution": "The crystal's structure or ground state is in some doubt; see the notes after the results.", "values": {"mean_charges_e": {"Rb": 0.82, "Y": 2.03, "Pa": 2.24, "S": -1.33}, "mean_basin_volumes_Å3": {"Rb": 28.6, "Y": 14.6, "Pa": 20.2, "S": 34.1}}, "structure": {"cell": {"a": 6.972, "b": 12.074, "c": 8.094, "beta": 106.84}, "sites": [["Rb", "4g", 0, 0.1681, 0], ["Y", "4h", 0, 0.3338, 0.5], ["Pa", "2c", 0, 0, 0.5], ["S", "4i", 0.267, 0, 0.3101], ["S", "8j", 0.2289, 0.1665, 0.6896]], "relaxed_in": "r²SCAN+rVV10", "starting_structure": "a calculated one from the Alexandria database"}, "ground_state": {"method": "r²SCAN+rVV10", "program": "our DFT code", "energy_above_hull_meV_per_atom": 12, "magnetic_order": "ferromagnetic", "kind_of_order_is_decided_in_this_method": false}, "notes_on_the_results": {"notes": ["The basins leave out 5% of the cell, where the density is under 0.001 electrons per bohr³.", "The remaining notes are on the crystal's structure and ground state.", "The ground state's moments on protactinium are the spins alone, without the orbital moments that spin–orbit coupling brings. The real moments on protactinium, and their order, may be quite different, or they may vanish.", "The magnetic order is undecided, since the lowest states are too close to rank with confidence."]}, "run_times": {"this_property": ["Our DFT code, r²SCAN+rVV10 single point with Bader charges (11 atoms, 108 k-points, spin-polarised): 23 s on 16 vCPUs (AMD EPYC)."]}}